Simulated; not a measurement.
{"series": "A free film of a compound in the phase monoclinic (P2₁/c) with (-111) faces, 6 layers of cations thick, at its crystal's own lattice, bare, doped with 1 × (1 Ca for the host's cation and 1 O vacancy) in the cell", "what_changes": "the compound", "about": "These values are gathered from the members' own records, and the series may have further members that aren't given here. A pair of members is compared in the methods that have both. The methods disagree on it if two put it in opposite orders, each by more than any stated margin, and it's otherwise too close to tell if one is within that margin. Signs are counted likewise. A percentage is null where the mean size is within the margin. Agreement between methods doesn't show that they're right.", "quantities": [{"quantity": "the segregation energy from the middle to the top layer, in eV for each atom of the first-named dopant", "methods_and_checks": ["Single points, in VASP unless another code is named, on r²SCAN+rVV10 structures that the learned potential PET-MAD searched, at 0 K with static nuclei. One-shot HSE06 is HSE06's energy and levels on r²SCAN+rVV10's orbitals, without self-consistency. Each member is in the lowest form that was found to keep its phase and its dopants' depth, and their sites in those needn't be alike. r²SCAN+rVV10's segregation energies, against 4 estimated from annealed surfaces (Y in ZrO2 and Al2O3, Ca in MgO and Mg in Al2O3): 143% off on average (our mark is 50%), and 3 are too large in size; 4 of 4 have the right sign. This missed our marks. Their trends across dopants, and the solution energies, are unchecked. A search with twice the effort, from another seed, found a lower form, by over 0.05 eV a cell, in 3 of 35 of the dopants' depths that keep their phase. The largest gain was 1.05 eV a cell, or 70% of their mean solution energy."], "members": [{"member": "HfO2", "note": "Its record lists doubts. With the dopants in the second layer, the O vacancy has ended at or partly at the top face, so the values there include its own segregation.", "r²SCAN+rVV10": -2.372, "r²SCAN": -2.255, "PBEsol": -2.153, "LDA": -2.286, "one-shot HSE06": -2.195}, {"member": "ZrO2", "note": "Its record lists doubts. With the dopants in the second layer, the O vacancy has ended at or partly at the top face, so the values there include its own segregation.", "r²SCAN+rVV10": -2.061, "r²SCAN": -1.966, "PBEsol": -1.933, "LDA": -2.066, "one-shot HSE06": -1.981}, {"member": "Hf0.5Zr0.5O2", "note": "Its record lists doubts. With the dopants in the second layer, the O vacancy has ended at or partly at the top face, so the values there include its own segregation.", "r²SCAN+rVV10": -2.195, "r²SCAN": -2.089, "PBEsol": -2.022, "LDA": -2.144, "one-shot HSE06": -2.056}], "agreement": {"margin": 0.03, "all methods": {"on_each_member's_sign": {"agree": 3, "disagree": 0}, "on_each_pair's_order": {"agree": 3, "disagree": 0}}, "r²SCAN against r²SCAN+rVV10": {"on_each_member's_sign": {"agree": 3, "disagree": 0}, "on_each_pair's_order": {"agree": 3, "disagree": 0}, "mean_difference": 0.106, "mean_absolute_difference_as_percent_of_the_mean_size": 4.8, "mean_absolute_difference_in_changes_between_members_as_percent_of_their_mean_size": 7.1}, "PBEsol against r²SCAN+rVV10": {"on_each_member's_sign": {"agree": 3, "disagree": 0}, "on_each_pair's_order": {"agree": 3, "disagree": 0}, "mean_difference": 0.173, "mean_absolute_difference_as_percent_of_the_mean_size": 7.8, "mean_absolute_difference_in_changes_between_members_as_percent_of_their_mean_size": 29.3}, "LDA against r²SCAN+rVV10": {"on_each_member's_sign": {"agree": 3, "disagree": 0}, "on_each_pair's_order": {"agree": 3, "disagree": 0}, "mean_difference": 0.044, "mean_absolute_difference_as_percent_of_the_mean_size": 2.1, "mean_absolute_difference_in_changes_between_members_as_percent_of_their_mean_size": 29.3}, "one-shot HSE06 against r²SCAN+rVV10": {"on_each_member's_sign": {"agree": 3, "disagree": 0}, "on_each_pair's_order": {"agree": 3, "disagree": 0}, "mean_difference": 0.132, "mean_absolute_difference_as_percent_of_the_mean_size": 6.0, "mean_absolute_difference_in_changes_between_members_as_percent_of_their_mean_size": 31.2}}}, {"quantity": "the segregation energy from the middle to the second layer, in eV for each atom of the first-named dopant", "methods_and_checks": ["Single points, in VASP unless another code is named, on r²SCAN+rVV10 structures that the learned potential PET-MAD searched, at 0 K with static nuclei. One-shot HSE06 is HSE06's energy and levels on r²SCAN+rVV10's orbitals, without self-consistency. Each member is in the lowest form that was found to keep its phase and its dopants' depth, and their sites in those needn't be alike. r²SCAN+rVV10's segregation energies, against 4 estimated from annealed surfaces (Y in ZrO2 and Al2O3, Ca in MgO and Mg in Al2O3): 143% off on average (our mark is 50%), and 3 are too large in size; 4 of 4 have the right sign. This missed our marks. Their trends across dopants, and the solution energies, are unchecked. A search with twice the effort, from another seed, found a lower form, by over 0.05 eV a cell, in 3 of 35 of the dopants' depths that keep their phase. The largest gain was 1.05 eV a cell, or 70% of their mean solution energy."], "members": [{"member": "HfO2", "note": "Its record lists doubts. With the dopants in the second layer, the O vacancy has ended at or partly at the top face, so the values there include its own segregation.", "r²SCAN+rVV10": -1.049, "r²SCAN": -0.951, "PBEsol": -0.913, "LDA": -1.086, "one-shot HSE06": -0.915}, {"member": "ZrO2", "note": "Its record lists doubts. With the dopants in the second layer, the O vacancy has ended at or partly at the top face, so the values there include its own segregation.", "r²SCAN+rVV10": -1.023, "r²SCAN": -0.935, "PBEsol": -0.931, "LDA": -1.115, "one-shot HSE06": -0.947}, {"member": "Hf0.5Zr0.5O2", "note": "Its record lists doubts. With the dopants in the second layer, the O vacancy has ended at or partly at the top face, so the values there include its own segregation.", "r²SCAN+rVV10": -1.001, "r²SCAN": -0.913, "PBEsol": -0.901, "LDA": -1.074, "one-shot HSE06": -0.897}], "agreement": {"margin": 0.03, "all methods": {"on_each_member's_sign": {"agree": 3, "disagree": 0}, "on_each_pair's_order": {"agree": 0, "disagree": 0, "too_close_to_tell": 3}}, "r²SCAN against r²SCAN+rVV10": {"on_each_member's_sign": {"agree": 3, "disagree": 0}, "on_each_pair's_order": {"agree": 1, "disagree": 0, "too_close_to_tell": 2}, "mean_difference": 0.0913, "mean_absolute_difference_as_percent_of_the_mean_size": 8.9, "mean_absolute_difference_in_changes_between_members_as_percent_of_their_mean_size": 20.8}, "PBEsol against r²SCAN+rVV10": {"on_each_member's_sign": {"agree": 3, "disagree": 0}, "on_each_pair's_order": {"agree": 0, "disagree": 0, "too_close_to_tell": 3}, "mean_difference": 0.109, "mean_absolute_difference_as_percent_of_the_mean_size": 10.7, "mean_absolute_difference_in_changes_between_members_as_percent_of_their_mean_size": 91.7}, "LDA against r²SCAN+rVV10": {"on_each_member's_sign": {"agree": 3, "disagree": 0}, "on_each_pair's_order": {"agree": 0, "disagree": 0, "too_close_to_tell": 3}, "mean_difference": -0.0673, "mean_absolute_difference_as_percent_of_the_mean_size": 6.6, "mean_absolute_difference_in_changes_between_members_as_percent_of_their_mean_size": 114.6}, "one-shot HSE06 against r²SCAN+rVV10": {"on_each_member's_sign": {"agree": 3, "disagree": 0}, "on_each_pair's_order": {"agree": 0, "disagree": 0, "too_close_to_tell": 3}, "mean_difference": 0.105, "mean_absolute_difference_as_percent_of_the_mean_size": 10.2, "mean_absolute_difference_in_changes_between_members_as_percent_of_their_mean_size": 120.8}}}, {"quantity": "the segregation energy from the second to the top layer, in eV for each atom of the first-named dopant", "methods_and_checks": ["Single points, in VASP unless another code is named, on r²SCAN+rVV10 structures that the learned potential PET-MAD searched, at 0 K with static nuclei. One-shot HSE06 is HSE06's energy and levels on r²SCAN+rVV10's orbitals, without self-consistency. Each member is in the lowest form that was found to keep its phase and its dopants' depth, and their sites in those needn't be alike. r²SCAN+rVV10's segregation energies, against 4 estimated from annealed surfaces (Y in ZrO2 and Al2O3, Ca in MgO and Mg in Al2O3): 143% off on average (our mark is 50%), and 3 are too large in size; 4 of 4 have the right sign. This missed our marks. Their trends across dopants, and the solution energies, are unchecked. A search with twice the effort, from another seed, found a lower form, by over 0.05 eV a cell, in 3 of 35 of the dopants' depths that keep their phase. The largest gain was 1.05 eV a cell, or 70% of their mean solution energy."], "members": [{"member": "HfO2", "note": "Its record lists doubts. With the dopants in the second layer, the O vacancy has ended at or partly at the top face, so the values there include its own segregation.", "r²SCAN+rVV10": -1.322, "r²SCAN": -1.304, "PBEsol": -1.24, "LDA": -1.199, "one-shot HSE06": -1.28}, {"member": "ZrO2", "note": "Its record lists doubts. With the dopants in the second layer, the O vacancy has ended at or partly at the top face, so the values there include its own segregation.", "r²SCAN+rVV10": -1.038, "r²SCAN": -1.031, "PBEsol": -1.002, "LDA": -0.951, "one-shot HSE06": -1.035}, {"member": "Hf0.5Zr0.5O2", "note": "Its record lists doubts. With the dopants in the second layer, the O vacancy has ended at or partly at the top face, so the values there include its own segregation.", "r²SCAN+rVV10": -1.194, "r²SCAN": -1.176, "PBEsol": -1.121, "LDA": -1.07, "one-shot HSE06": -1.159}], "agreement": {"margin": 0.03, "all methods": {"on_each_member's_sign": {"agree": 3, "disagree": 0}, "on_each_pair's_order": {"agree": 3, "disagree": 0}}, "r²SCAN against r²SCAN+rVV10": {"on_each_member's_sign": {"agree": 3, "disagree": 0}, "on_each_pair's_order": {"agree": 3, "disagree": 0}, "mean_difference": 0.0143, "mean_absolute_difference_as_percent_of_the_mean_size": 1.2, "mean_absolute_difference_in_changes_between_members_as_percent_of_their_mean_size": 3.9}, "PBEsol against r²SCAN+rVV10": {"on_each_member's_sign": {"agree": 3, "disagree": 0}, "on_each_pair's_order": {"agree": 3, "disagree": 0}, "mean_difference": 0.0637, "mean_absolute_difference_as_percent_of_the_mean_size": 5.4, "mean_absolute_difference_in_changes_between_members_as_percent_of_their_mean_size": 16.2}, "LDA against r²SCAN+rVV10": {"on_each_member's_sign": {"agree": 3, "disagree": 0}, "on_each_pair's_order": {"agree": 3, "disagree": 0}, "mean_difference": 0.111, "mean_absolute_difference_as_percent_of_the_mean_size": 9.4, "mean_absolute_difference_in_changes_between_members_as_percent_of_their_mean_size": 13.0}, "one-shot HSE06 against r²SCAN+rVV10": {"on_each_member's_sign": {"agree": 3, "disagree": 0}, "on_each_pair's_order": {"agree": 3, "disagree": 0}, "mean_difference": 0.0267, "mean_absolute_difference_as_percent_of_the_mean_size": 2.3, "mean_absolute_difference_in_changes_between_members_as_percent_of_their_mean_size": 13.7}}}, {"quantity": "the solution energy in the middle, against the dopants' and the host's own compounds, in eV for each atom of the first-named dopant", "methods_and_checks": ["Single points, in VASP unless another code is named, on r²SCAN+rVV10 structures that the learned potential PET-MAD searched, at 0 K with static nuclei. One-shot HSE06 is HSE06's energy and levels on r²SCAN+rVV10's orbitals, without self-consistency. Each member is in the lowest form that was found to keep its phase and its dopants' depth, and their sites in those needn't be alike. r²SCAN+rVV10's segregation energies, against 4 estimated from annealed surfaces (Y in ZrO2 and Al2O3, Ca in MgO and Mg in Al2O3): 143% off on average (our mark is 50%), and 3 are too large in size; 4 of 4 have the right sign. This missed our marks. Their trends across dopants, and the solution energies, are unchecked. A search with twice the effort, from another seed, found a lower form, by over 0.05 eV a cell, in 3 of 35 of the dopants' depths that keep their phase. The largest gain was 1.05 eV a cell, or 70% of their mean solution energy."], "members": [{"member": "HfO2", "note": "Its record lists doubts. With the dopants in the second layer, the O vacancy has ended at or partly at the top face, so the values there include its own segregation.", "r²SCAN+rVV10": 1.73, "r²SCAN": 1.607, "PBEsol": 1.525, "LDA": 1.643, "one-shot HSE06": 1.495}, {"member": "ZrO2", "note": "Its record lists doubts. With the dopants in the second layer, the O vacancy has ended at or partly at the top face, so the values there include its own segregation.", "r²SCAN+rVV10": 1.504, "r²SCAN": 1.403, "PBEsol": 1.348, "LDA": 1.471, "one-shot HSE06": 1.336}, {"member": "Hf0.5Zr0.5O2", "note": "Its record lists doubts. With the dopants in the second layer, the O vacancy has ended at or partly at the top face, so the values there include its own segregation.", "r²SCAN+rVV10": 1.583, "r²SCAN": 1.477, "PBEsol": 1.414, "LDA": 1.529, "one-shot HSE06": 1.389}], "agreement": {"margin": 0.03, "all methods": {"on_each_member's_sign": {"agree": 3, "disagree": 0}, "on_each_pair's_order": {"agree": 3, "disagree": 0}}, "r²SCAN against r²SCAN+rVV10": {"on_each_member's_sign": {"agree": 3, "disagree": 0}, "on_each_pair's_order": {"agree": 3, "disagree": 0}, "mean_difference": -0.11, "mean_absolute_difference_as_percent_of_the_mean_size": 6.9, "mean_absolute_difference_in_changes_between_members_as_percent_of_their_mean_size": 9.7}, "PBEsol against r²SCAN+rVV10": {"on_each_member's_sign": {"agree": 3, "disagree": 0}, "on_each_pair's_order": {"agree": 3, "disagree": 0}, "mean_difference": -0.177, "mean_absolute_difference_as_percent_of_the_mean_size": 11.0, "mean_absolute_difference_in_changes_between_members_as_percent_of_their_mean_size": 21.7}, "LDA against r²SCAN+rVV10": {"on_each_member's_sign": {"agree": 3, "disagree": 0}, "on_each_pair's_order": {"agree": 3, "disagree": 0}, "mean_difference": -0.058, "mean_absolute_difference_as_percent_of_the_mean_size": 3.6, "mean_absolute_difference_in_changes_between_members_as_percent_of_their_mean_size": 23.9}, "one-shot HSE06 against r²SCAN+rVV10": {"on_each_member's_sign": {"agree": 3, "disagree": 0}, "on_each_pair's_order": {"agree": 3, "disagree": 0}, "mean_difference": -0.199, "mean_absolute_difference_as_percent_of_the_mean_size": 12.4, "mean_absolute_difference_in_changes_between_members_as_percent_of_their_mean_size": 29.6}}}, {"quantity": "the solution energy in the top layer, against the dopants' and the host's own compounds, in eV for each atom of the first-named dopant", "methods_and_checks": ["Single points, in VASP unless another code is named, on r²SCAN+rVV10 structures that the learned potential PET-MAD searched, at 0 K with static nuclei. One-shot HSE06 is HSE06's energy and levels on r²SCAN+rVV10's orbitals, without self-consistency. Each member is in the lowest form that was found to keep its phase and its dopants' depth, and their sites in those needn't be alike. r²SCAN+rVV10's segregation energies, against 4 estimated from annealed surfaces (Y in ZrO2 and Al2O3, Ca in MgO and Mg in Al2O3): 143% off on average (our mark is 50%), and 3 are too large in size; 4 of 4 have the right sign. This missed our marks. Their trends across dopants, and the solution energies, are unchecked. A search with twice the effort, from another seed, found a lower form, by over 0.05 eV a cell, in 3 of 35 of the dopants' depths that keep their phase. The largest gain was 1.05 eV a cell, or 70% of their mean solution energy."], "members": [{"member": "HfO2", "note": "Its record lists doubts. With the dopants in the second layer, the O vacancy has ended at or partly at the top face, so the values there include its own segregation.", "r²SCAN+rVV10": -0.642, "r²SCAN": -0.648, "PBEsol": -0.628, "LDA": -0.642, "one-shot HSE06": -0.7}, {"member": "ZrO2", "note": "Its record lists doubts. With the dopants in the second layer, the O vacancy has ended at or partly at the top face, so the values there include its own segregation.", "r²SCAN+rVV10": -0.557, "r²SCAN": -0.563, "PBEsol": -0.585, "LDA": -0.595, "one-shot HSE06": -0.645}, {"member": "Hf0.5Zr0.5O2", "note": "Its record lists doubts. With the dopants in the second layer, the O vacancy has ended at or partly at the top face, so the values there include its own segregation.", "r²SCAN+rVV10": -0.612, "r²SCAN": -0.612, "PBEsol": -0.607, "LDA": -0.615, "one-shot HSE06": -0.667}], "agreement": {"margin": 0.03, "all methods": {"on_each_member's_sign": {"agree": 3, "disagree": 0}, "on_each_pair's_order": {"agree": 1, "disagree": 0, "too_close_to_tell": 2}}, "r²SCAN against r²SCAN+rVV10": {"on_each_member's_sign": {"agree": 3, "disagree": 0}, "on_each_pair's_order": {"agree": 2, "disagree": 0, "too_close_to_tell": 1}, "mean_difference": -0.004, "mean_absolute_difference_as_percent_of_the_mean_size": 0.7, "mean_absolute_difference_in_changes_between_members_as_percent_of_their_mean_size": 7.1}, "PBEsol against r²SCAN+rVV10": {"on_each_member's_sign": {"agree": 3, "disagree": 0}, "on_each_pair's_order": {"agree": 1, "disagree": 0, "too_close_to_tell": 2}, "mean_difference": -0.003, "mean_absolute_difference_as_percent_of_the_mean_size": 2.6, "mean_absolute_difference_in_changes_between_members_as_percent_of_their_mean_size": 49.4}, "LDA against r²SCAN+rVV10": {"on_each_member's_sign": {"agree": 3, "disagree": 0}, "on_each_pair's_order": {"agree": 1, "disagree": 0, "too_close_to_tell": 2}, "mean_difference": -0.0137, "mean_absolute_difference_as_percent_of_the_mean_size": 2.3, "mean_absolute_difference_in_changes_between_members_as_percent_of_their_mean_size": 44.7}, "one-shot HSE06 against r²SCAN+rVV10": {"on_each_member's_sign": {"agree": 3, "disagree": 0}, "on_each_pair's_order": {"agree": 1, "disagree": 0, "too_close_to_tell": 2}, "mean_difference": -0.067, "mean_absolute_difference_as_percent_of_the_mean_size": 11.1, "mean_absolute_difference_in_changes_between_members_as_percent_of_their_mean_size": 38.8}}}, {"quantity": "the change in the top's vacuum level over the bottom's, with the dopants in the top layer, in eV", "methods_and_checks": ["Single points, in VASP unless another code is named, on r²SCAN+rVV10 structures that the learned potential PET-MAD searched, at 0 K with static nuclei. One-shot HSE06 is HSE06's energy and levels on r²SCAN+rVV10's orbitals, without self-consistency. Each member is in the lowest form that was found to keep its phase and its dopants' depth, and their sites in those needn't be alike. It hasn't been checked against measurements. A search with twice the effort, from another seed, found a lower form, by over 0.05 eV a cell, in 3 of 35 of the dopants' depths that keep their phase. The largest gain was 1.05 eV a cell, or 70% of their mean solution energy. A doped film often has several nearly tied forms, and which is lowest can change the vacuum's step by 1 eV, or as much as its whole size."], "members": [{"member": "HfO2", "note": "Its record lists doubts. With the dopants in the second layer, the O vacancy has ended at or partly at the top face, so the values there include its own segregation.", "r²SCAN+rVV10": -0.91, "r²SCAN": -0.91, "PBEsol": -0.88, "LDA": -0.88}, {"member": "ZrO2", "note": "Its record lists doubts. With the dopants in the second layer, the O vacancy has ended at or partly at the top face, so the values there include its own segregation.", "r²SCAN+rVV10": -0.83, "r²SCAN": -0.84, "PBEsol": -0.81, "LDA": -0.81}, {"member": "Hf0.5Zr0.5O2", "note": "Its record lists doubts. With the dopants in the second layer, the O vacancy has ended at or partly at the top face, so the values there include its own segregation.", "r²SCAN+rVV10": -0.84, "r²SCAN": -0.84, "PBEsol": -0.81, "LDA": -0.82}], "agreement": {"margin": 0.05, "all methods": {"on_each_member's_sign": {"agree": 3, "disagree": 0}, "on_each_pair's_order": {"agree": 2, "disagree": 0, "too_close_to_tell": 1}}, "r²SCAN against r²SCAN+rVV10": {"on_each_member's_sign": {"agree": 3, "disagree": 0}, "on_each_pair's_order": {"agree": 2, "disagree": 0, "too_close_to_tell": 1}, "mean_difference": -0.00333, "mean_absolute_difference_as_percent_of_the_mean_size": 0.4, "mean_absolute_difference_in_changes_between_members_as_percent_of_their_mean_size": 12.5}, "PBEsol against r²SCAN+rVV10": {"on_each_member's_sign": {"agree": 3, "disagree": 0}, "on_each_pair's_order": {"agree": 2, "disagree": 0, "too_close_to_tell": 1}, "mean_difference": 0.0267, "mean_absolute_difference_as_percent_of_the_mean_size": 3.1, "mean_absolute_difference_in_changes_between_members_as_percent_of_their_mean_size": 12.5}, "LDA against r²SCAN+rVV10": {"on_each_member's_sign": {"agree": 3, "disagree": 0}, "on_each_pair's_order": {"agree": 2, "disagree": 0, "too_close_to_tell": 1}, "mean_difference": 0.0233, "mean_absolute_difference_as_percent_of_the_mean_size": 2.7, "mean_absolute_difference_in_changes_between_members_as_percent_of_their_mean_size": 12.5}}}]}